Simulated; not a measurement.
{"formula": "Na7U5Si4O24", "space_group": "P-1", "property": "relaxed structure and formation energy", "method": {"name": "r²SCAN+U (U = 1 eV on uranium)", "program": "dft", "known_error": "On oxides and halides of Ce and uranium in our tests, it missed measured formation enthalpies by 0.04 eV per atom on average."}, "notes": ["The values with spin–orbit coupling rest on a further run, with no atom moved and the spins started along c. All the others leave it out.", "The hull is built from a list of measured and predicted phases of these elements, in the same method. Most of those were relaxed by a learned potential and then loosely by DFT, which in a few left the potential's cell as it was.", "The energies of the metals with a U, and of O₂, F₂ and Cl₂, each have a shift that is fitted to measured formation enthalpies.", "A label such as Na1 counts that element's sites, in the structure's order.", "The formation energy is relative to bcc Na, uranium's fitted energy, diamond Si and O₂'s fitted energy.", "Our list of phases has no other structure of this formula, so none was compared.", "The moments on uranium are the spins alone, without the orbital moment, which opposes the spin and is usually as large or larger. The real moments on uranium, and their order, may be quite different, or they may vanish.", "Uranium has no stable isotope, so this crystal is radioactive.", "The formation energy isn't corrected for spin–orbit coupling.", "In our tests on UO₂, CeO₂ and CeF₃, the gap in r²SCAN+U was about 1 to 3 eV too narrow (against the measured gaps in Chen and Kaltsoyannis, J. Phys. Chem. C 126, 11426, 2022; Lukens et al., Chemical Science, 2023; and Itoh et al., Journal of Luminescence, 2009).", "With spin–orbit coupling a gap in r²SCAN+U is usually too narrow, so it needn't be nearer the real one than the gap without.", "r²SCAN+U can choose the wrong magnetic order, or give one to a crystal that really has none."], "caution": "Some of these results are doubtful; see the notes after them.", "values": {"formation_energy_eV_per_atom": -3.056, "energy_above_hull_meV_per_atom": 0, "band_gap_eV": 1.23, "gap_is_direct": true, "least_direct_gap_eV": 1.23, "density_g_per_cm3": 5.52, "volume_Å3_per_atom": 13.91, "magnetic_order": "ferrimagnetic", "kind_of_order_is_decided_in_this_method": false, "net_moment_μB_per_formula_unit": 1.0, "band_gap_with_spin_orbit_eV": 0.9, "dimensions_of_bonding": 3, "is_polar": false, "nearest_neighbours_Å": {"Si–O": 1.6, "U–O": 1.88, "Na–O": 2.28}, "neighbours": {"Na1": "6 O (2 at 2.33, 2 at 2.47 and 2 at 2.51 Å) [NaO₆ octahedron, angles 77 to 103°]", "Na2": "6 O at 2.36 to 2.76 Å [distorted NaO₆ trigonal prism; 1 more O at 3.27 Å]", "Na3": "6 O (4 at 2.28 to 2.39, 1 at 2.72 and 1 at 3.05 Å) [1 more O at 3.23 Å]", "Na4": "7 O at 2.41 to 3.03 Å [2 more O at 3.31 to 3.37 Å]", "U1": "6 O (2 at 2.14, 2 at 2.15 and 2 at 2.18 Å) [UO₆ octahedron, angles 87 to 93°]", "U2": "7 O (2 at 1.92 and 5 at 2.30 to 2.58 Å, the nearest two 180° apart) [distorted UO₇ pentagonal bipyramid]", "U3": "7 O at 1.88 to 2.54 Å [distorted UO₇ pentagonal bipyramid]", "Si1 and Si2": "4 O at 1.60 to 1.65 Å [SiO₄ tetrahedron, angles 99 to 115°]", "O1, O2 and O11": "1 Si at 1.62 to 1.64 Å, 2 U at 2.28 to 2.55 Å and 1 Na at 2.79 to 3.05 Å", "O3": "1 U at 1.92 Å and 3 Na (1 at 2.36, 1 at 2.49 and 1 at 2.51 Å)", "O4": "1 U at 1.92 Å and 4 Na at 2.32 to 3.03 Å", "O5": "1 Si at 1.64 Å, 1 U at 2.14 Å and 1 Na at 2.33 Å", "O6 and O8": "1 Si at 1.60 to 1.61 Å, 1 U at 2.29 to 2.30 Å and 2 Na at 2.38 to 2.50 Å", "O7": "2 U at 2.09 and 2.15 Å (134° apart) and 2 Na at 2.47 and 2.61 Å", "O9": "1 U at 1.88 Å and 2 Na at 2.28 and 2.41 Å", "O10": "1 Si at 1.63 Å, 2 U at 2.31 and 2.58 Å and 1 Na at 2.59 Å", "O12": "1 Si at 1.65 Å, 1 U at 2.18 Å and 2 Na at 2.58 and 2.76 Å"}, "shortest_distances_of_other_pairs_Å": {"Na–Si": 3.13, "U–Si": 3.21, "Na–Na": 3.26, "Na–U": 3.42, "U–U": 3.89}, "lowest_mixture_of_other_formulas": [{"formula": "NaUSiO5", "space_group": "C2/c", "share_of_atoms": 0.4, "formation_energy_eV_per_atom": -3.127, "structure_is_from": "Alexandria"}, {"formula": "NaUO3", "space_group": "Pnma", "share_of_atoms": 0.375, "formation_energy_eV_per_atom": -3.117, "structure_is_from": "the Materials Project"}, {"formula": "Na2Si2O5", "space_group": "P2_1/c", "share_of_atoms": 0.225, "formation_energy_eV_per_atom": -2.81, "structure_is_from": "the Materials Project"}], "energy_above_that_mixture_meV_per_atom": -4}, "structure": {"cell": {"a": 6.837, "b": 6.971, "c": 11.849, "alpha": 95.43, "beta": 98.19, "gamma": 91.05}, "sites": [["Na", "1a", 0, 0, 0], ["Na", "2i", 0.2388, 0.4776, 0.0219], ["Na", "2i", 0.2367, 0.5032, 0.5576], ["Na", "2i", 0.2452, 0.011, 0.5503], ["U", "1d", 0.5, 0, 0], ["U", "2i", 0.0512, 0.71, 0.2699], ["U", "2i", 0.328, 0.2156, 0.2835], ["Si", "2i", 0.1504, 0.8062, 0.761], ["Si", "2i", 0.4947, 0.2804, 0.7697], ["O", "2i", -0.0014, 0.3796, 0.2485], ["O", "2i", 0.0077, 0.04, 0.2895], ["O", "2i", 0.0086, 0.7045, 0.1055], ["O", "2i", 0.0927, 0.7164, 0.4339], ["O", "2i", 0.2394, 0.8739, 0.8953], ["O", "2i", 0.2752, 0.2868, 0.7033], ["O", "2i", 0.3109, 0.1493, 0.1067], ["O", "2i", 0.3339, 0.7776, 0.6898], ["O", "2i", 0.3522, 0.2614, 0.444], ["O", "2i", 0.368, 0.5289, 0.2395], ["O", "2i", 0.3811, 0.894, 0.2865], ["O", "2i", 0.4937, 0.2563, 0.9071]], "relaxed_in": "r²SCAN+U (U = 1 eV on uranium)", "before_relaxation": {"source": "a calculated one from the Materials Project", "space_group": "P-1", "cell": {"a": 6.875, "b": 7.011, "c": 12.026, "alpha": 95.6, "beta": 98.35, "gamma": 90.84}, "sites": [["Na", "1a", 0, 0, 0], ["Na", "2i", 0.2498, 0.4897, 0.0094], ["Na", "2i", 0.2592, 0.5101, 0.5579], ["Na", "2i", 0.2645, 0.0132, 0.5534], ["U", "1d", 0.5, 0, 0], ["U", "2i", 0.0579, 0.7092, 0.2726], ["U", "2i", 0.3287, 0.2138, 0.2802], ["Si", "2i", 0.1493, 0.8046, 0.764], ["Si", "2i", 0.4888, 0.2827, 0.7697], ["O", "2i", 0.0011, 0.3838, 0.2592], ["O", "2i", 0.0087, 0.0339, 0.2791], ["O", "2i", 0.0109, 0.6927, 0.1111], ["O", "2i", 0.1093, 0.726, 0.4335], ["O", "2i", 0.2366, 0.8556, 0.8993], ["O", "2i", 0.2679, 0.2878, 0.7011], ["O", "2i", 0.3072, 0.152, 0.1053], ["O", "2i", 0.3339, 0.7841, 0.6931], ["O", "2i", 0.3581, 0.2571, 0.4416], ["O", "2i", 0.3735, 0.5294, 0.2465], ["O", "2i", 0.3833, 0.893, 0.2838], ["O", "2i", 0.4849, 0.2635, 0.9056]]}}, "notes_on_the_results": {"notes": ["DFT reaches this structure both by itself and after a learned potential has taken the relaxation's first steps. No distortion of lower symmetry was looked for, except any that an order of spins or orbitals brings, so the crystal may be unstable against one.", "Through its 6 to 7 O, each Na shares faces with 0 to 1 Na and 0 to 1 U, edges with 2 to 3 Na, 0 to 3 U and 0 to 2 Si, and corners with 1 to 2 Na, 2 to 4 U and 0 to 2 Si. Through its 6 O, U1 shares edges with 4 Na, and corners with 2 Na, 2 U (U–O–U 134°) and 4 Si. Through its 7 O, U2 shares faces with 2 Na, edges with 1 Na, 2 U and 1 Si, and corners with 5 Na and 3 Si. Through its 7 O, U3 shares edges with 2 Na, 2 U and 1 Si, and corners with 6 Na, 1 U and 3 Si. Through its 4 O, Si1 shares edges with 2 Na and 1 U, and corners with 1 Na and 4 U. Through its 4 O, Si2 shares edges with 2 Na and 1 U, and corners with 2 Na and 4 U.", "The relaxed crystal is itself among the listed phases, one from the Materials Project, and the Materials Project or the COD lists a sample in its space group.", "The magnetic order is undecided, since the lowest states are too close to rank with confidence.", "Occupations of the f shells' natural orbitals, out of 1 for each spin, with U = 1 eV on uranium: U1, majority 1.00, 0.23, 0.22, 0.20, 0.09, 0.08, 0.06 and minority 0.17, 0.16, 0.15, 0.08, 0.07, 0.06, 0.00; U2, majority 1.00, 0.44, 0.17 × 2, 0.07, 0.05, 0.03 and minority 0.37, 0.15 × 2, 0.07, 0.04, 0.03, 0.01; U3, majority 1.00, 0.38, 0.15 × 2, 0.09, 0.06, 0.04 and minority 0.30, 0.14, 0.13, 0.08, 0.06, 0.04, 0.01. These 5f orbitals are found without spin–orbit coupling, which would mix them, so the real states are combinations of them.", "The electrons with a U may settle in several states, and this is the lowest that a search found in this cell.", "The band gap is direct, at the zone-boundary point k = (0.5, 0.5, −0.5). Both edges of the gap belong to the majority spin. The valence bands are as high at Γ, to within 0.01 eV. Here k is in the reciprocal axes of the conventional cell.", "Its band edges weren't searched for again with spin–orbit coupling, so its gap with that may be too wide."]}, "run_times": {"relaxation_and_ground_state": ["The learned potential PET-OMat, first guess at the structure, which DFT may not use (40 atoms): 14 s on 4 vCPUs (Intel Xeon).", "r²SCAN+U single point, 54 runs: from 20 s (40 atoms, 18 k-points, light settings) to 3.9 min (40 atoms, 96 k-points, spin-polarised) on 16 vCPUs (AMD EPYC), summing to 58 min.", "r²SCAN+U single point (80 atoms, 48 k-points, spin-polarised): 6.2 min on 32 vCPUs (AMD EPYC).", "r²SCAN+U search for the lowest filling of the orbitals, 2 runs (40 atoms, 9 k-points, spin-polarised, light settings): 34 s to 2.8 min each on 16 vCPUs (AMD EPYC).", "r²SCAN+U search for the lowest filling of the orbitals (40 atoms, 4 k-points, spin-polarised, light settings): 9.8 min on 4 vCPUs (AMD EPYC).", "r²SCAN+U relaxation, 2 runs (40 atoms, spin-polarised, 8 steps): 5.1 min (18 k-points) and 7.6 min (36 k-points) on 16 vCPUs (AMD EPYC).", "r²SCAN+U single point with band energies, 3 runs (40 atoms, spin-polarised): from 57 s (12 k-points, bands at 13 k-points) to 5.9 min (96 k-points, bands at 104 k-points) on 16 vCPUs (AMD EPYC), summing to 11 min.", "r²SCAN+U+SOC single point with band energies (40 atoms, 12 k-points, bands at 13 k-points): 6.0 min on 16 vCPUs (AMD EPYC).", "Together these used 28 vCPU-hours."]}}